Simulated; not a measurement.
{"formula": "Y4GaCTe", "space_group": "Cmcm", "property": "plasma frequency and Fermi velocity", "method": {"name": "r²SCAN", "program": "The DFT code and BoltzTraP2 26.3.1", "known_error": "In our tests on 28 metals, its plasma frequencies missed the measured ones by 13% in the median and were mostly too high, most of all in the magnets Fe and FeSn, at 1.7 and 2.6 times the measured."}, "notes": ["BoltzTraP2 interpolated the bands from 1845 irreducible k-points. The sums over the Fermi surface are at 300 K, without spin–orbit coupling. The plasma frequency is Drude's, unscreened. All electrons are taken to have one mean free path λ, which isn't calculated. Correlations that make electrons heavier are left out."], "values": {"plasma_frequency_eV": 2.07, "rms_fermi_velocity_1e5_m_per_s": 2.72, "resistivity_times_mean_free_path_1e-16_ohm_m2": 33.2, "lowest_plasma_frequency_eV": 1.83, "highest_plasma_frequency_eV": 2.27, "resistivity_times_mean_free_path_along_best_axis_1e-16_ohm_m2": 27.6, "resistivity_times_mean_free_path_along_worst_axis_1e-16_ohm_m2": 39.3}, "structure": {"cell": {"a": 6.716, "b": 15.424, "c": 6.752}, "sites": [["Y", "4c", 0, 0.0813, 0.25], ["Y", "4c", 0, 0.4071, 0.25], ["Y", "8d", 0.25, 0.25, 0], ["Ga", "4c", 0, 0.8848, 0.25], ["C", "4c", 0, 0.2461, 0.25], ["Te", "4c", 0, 0.6074, 0.25]], "relaxed_in": "r²SCAN", "starting_structure": "a calculated one from the Alexandria database"}, "ground_state": {"method": "r²SCAN", "program": "dft", "energy_above_hull_meV_per_atom": 100, "magnetic_order": "none"}, "notes_on_the_results": {"notes": ["The plasma frequency is 2.27 eV along c, 2.09 along b and 1.83 along a, with a root mean square of 2.07. On their own k-mesh, these sums have 0.55 states per eV and atom at the Fermi level.", "The resistivity times λ is 27.6 × 10⁻¹⁶ Ω m² along c, 35.1 along b and 39.3 along a, with a harmonic mean of 33.2."]}, "run_times": {"this_property": ["r²SCAN single point with band energies, 10 runs (14 atoms, 144 k-points): from 9 s (bands at 42 k-points) to 38 s (bands at 923 k-points) on 16 vCPUs (AMD EPYC), summing to 4.1 min.", "BoltzTraP2, band interpolation and Boltzmann transport, 5 runs (14 atoms, 7 bands): from 3 s (42 irreducible k-points) to 21 s (1,845 irreducible k-points) on 4 vCPUs, summing to 35 s.", "Together these used 68 vCPU-minutes."]}}